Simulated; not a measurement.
{"formula": "InTe", "space_group": "P6_3/mmc", "property": "surface energy and band edges", "of": {"face": "(0 0 0 1)", "termination": "Te, with In at 1.38 Å beneath it as cut"}, "method": {"name": "r²SCAN+rVV10 on a slab, with HSE06 for the band edges that are marked so", "program": "dft", "known_error": "In our tests on ten faces, ionisation energies were on average 0.4 eV off in HSE06 and 0.8 in r²SCAN, and up to 1.1 and 1.7 too low (MgO), and seven faces' affinities 0.3 and 0.4 eV off on average, and up to 0.9 and 1.2; the surface energy is untested."}, "notes": ["Layers, chains or molecules can stay where the learned potential left them, with forces under the limit, so the outer atoms' moves are unsure.", "The cut breaks no bond between nearest neighbours.", "The slab is bare and stoichiometric. A learned potential (PET-OMat) chose its cut and starting positions, from which r²SCAN+rVV10 relaxed it, with its middle held. A reconstruction may have been missed.", "The remaining notes are on the crystal's structure and ground state.", "Without spin–orbit coupling, a narrow gap in r²SCAN+rVV10 of a compound of Sb, Te, Hg or Tl can be too wide as well as too narrow.", "With spin–orbit coupling a gap in r²SCAN+rVV10 is usually too narrow, so it needn't be nearer the real one than the gap without."], "structure": {"cell": {"a": 4.307, "c": 17.887}, "sites": [["In", "4f", "1/3", "2/3", 0.1723], ["Te", "4f", "1/3", "2/3", 0.595]], "relaxed_in": "r²SCAN+rVV10", "starting_structure": "a calculated one from the Alexandria database", "slab": {"atoms": 16, "thickness_A": 35.8, "surface_cell": {"a": 4.31, "b": 4.31, "gamma": 120.0}}}, "values": {"surface_energy_J_per_m2": 0.12, "cleavage_energy_meV_per_A2": 15.0, "ionisation_energy_eV": 4.89, "electron_affinity_eV": 4.22, "ionisation_energy_hse06_eV": 5.04, "electron_affinity_hse06_eV": 4.03, "gap_at_face_eV": 0.67, "tensile_surface_stress_averaged_over_directions_N_per_m": 0.0, "outer_atoms_move_out_from_slab_middle_A": {"Te": 0.0}}, "ground_state": {"method": "r²SCAN+rVV10", "program": "dft", "energy_above_hull_meV_per_atom": 0, "magnetic_order": "none"}, "notes_on_the_results": {"notes": ["The values leave out spin–orbit coupling, which takes the crystal's gap from 0.67 to 0.56 eV, and can move both band edges."]}, "run_times": {"this_property": ["The learned potential PET-OMat, first guess at the structure, which DFT may not use (8 atoms): 9 s on 4 vCPUs (Intel Xeon).", "The learned potential PET-OMat, screening and relaxations of candidate slabs (at most 128 atoms, 14 faces): 4.4 min on 16 vCPUs (AMD EPYC).", "r²SCAN+rVV10 relaxation in a fixed cell (8 atoms, 36 k-points, cell with vacuum, 4 steps): 12 s on 4 vCPUs (AMD EPYC).", "r²SCAN+rVV10 relaxation in a fixed cell (16 atoms, 36 k-points, cell with vacuum, 2 steps): 12 s on 16 vCPUs (AMD EPYC).", "r²SCAN+rVV10 single point, 4 runs: from 7 s (8 atoms, 16 k-points, cell with vacuum) to 21 s (16 atoms, 49 k-points, cell with vacuum) on 4 vCPUs (AMD EPYC), summing to 47 s.", "r²SCAN+rVV10 single point with band energies (16 atoms, 49 k-points, bands at 16 k-points, cell with vacuum): 10 s on 16 vCPUs (AMD EPYC).", "r²SCAN+rVV10 single point with band energies (8 atoms, 98 k-points, bands at 1 k-point): 8 s on 4 vCPUs (AMD EPYC).", "HSE06 single point with band energies (8 atoms, 98 k-points, bands at 1 k-point): 42 s on 16 vCPUs (AMD EPYC).", "HSE06 single point (8 atoms, 16 k-points, cell with vacuum): 8 s on 16 vCPUs (AMD EPYC).", "Together these used 95 vCPU-minutes."]}}